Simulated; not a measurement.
{"formula": "ScCuZn4", "space_group": "Pmma", "property": "optical response and colour of a metal", "method": {"name": "r²SCAN", "program": "dft", "known_error": "In our tests on 21 metals, its reflectance near 633 nm missed the measured one by 4 percentage points in the median, but by 19 to 28 in copper, TiN and AuAl₂, and in an earlier test by 38 in VN."}, "notes": ["The spectrum is that of independent particles, without local fields or spin–orbit coupling. The free electrons' damping isn't calculated, but taken as 0.1 eV. The transitions between bands are smeared by 0.1 eV, and their lifetimes, which would smooth peaks and dips, are left out.", "A reflectance is a flat surface's at normal incidence, and the colour is that of its mirror reflection in daylight. They and ε are means over polarisations. The film is free-standing and has that mean ε, and the sunlight is AM1.5G. The sphere is far smaller than the wavelength, and a value for a range is a mean over photon energy. The dip is the lowest clear local minimum from 390 to 750 nm, and its place is only rough.", "The lowest plasmon is taken as the first energy at which ε₁ rises through zero with an ε₂ under 2, or under 5 if that zero is sharp. The strongest peak of energy loss can lie far higher. Over 8 eV ε₁ often grazes zero, so the plasmon can be many eV wide, and another zero could have counted. Its energy hasn't been tested against measurement."], "structure": {"cell": {"a": 6.95, "b": 3.959, "c": 6.656}, "sites": [["Sc", "2e", 0.25, 0, 0.3744], ["Cu", "2e", 0.25, 0, 0.7684], ["Zn", "2a", 0, 0, 0], ["Zn", "2f", 0.25, 0.5, 0.0522], ["Zn", "4j", 0.0544, 0.5, 0.6848]], "relaxed_in": "r²SCAN", "starting_structure": "a calculated one from the Alexandria database"}, "values": {"unscreened_plasma_energy_of_free_electrons_eV": 4.87, "least_unscreened_plasma_energy_over_polarisations_eV": 3.69, "polarisation_of_plasmon_and_onset": "along b", "lowest_plasmon_eV": 12.84, "interband_onset_eV": null, "reflectance_percent": {"450 nm": 57, "550 nm": 58, "633 nm": 59, "650 nm": 59}, "permittivity_at_633_nm": {"ε1": -3.8, "ε2": 22}, "dip_in_reflectance": {"wavelength_nm": 400, "reflectance_percent": 52}, "interband_ε2": {"0.5 eV": 72, "0.75 eV": 39, "1 eV": 27, "1.25 eV": 22, "1.5 eV": 27, "2 eV": 22, "3 eV": 14, "5 eV": 6.7}, "plasmonic_quality_−ε1/ε2_at_633_nm": 0.17, "colour_CIELAB": {"L*": 81, "a*": 0, "b*": 1, "C*": 2}, "sunlight_absorbed_by_an_opaque_piece_percent": 37, "daylight_through_a_10_nm_film_percent": 21, "width_of_hyperbolic_range_eV": 0.0, "absorption_of_a_small_sphere_in_water_um2_per_um3": {"400 to 700 nm": 15, "700 to 1350 nm": 5.1}, "mean_interband_ε2_from_800_to_2500_nm": 33}, "ground_state": {"method": "r²SCAN", "program": "dft", "energy_above_hull_meV_per_atom": 47, "magnetic_order": "none"}, "notes_on_the_results": {"notes": ["The free electrons' plasma energy is 4.87 eV (5.2 along a, 5.5 along b and 3.7 along c). The plasmon is given for light polarised along b, where the crystal conducts best. That polarisation's ε₁ first rises through zero at 1.43 eV, but with an ε₂ of 20 that is too damped to count as a plasmon. The lowest zero that is sharp, or has little loss, is the plasmon at 12.84 eV.", "Up to 8 eV, the mean ε₂ of the transitions between bands has a local peak of 29 at 1.6 eV. For light polarised along b, the ε₂ of the transitions between bands is already over 1 at 0.3 eV, the lowest energy that is looked at, so no onset is given. A clear window, in which it stays under 1 just above the plasmon, is looked for only where the plasmon lies under 5 eV.", "At 633 nm, depending on the polarisation, it reflects 58% along a, 57% along b and 61% along c, a contrast of 4 points.", "The absorption of a small sphere of it in water has no strong, clear peak between 0.5 and 5 eV, but rises to 69 μm² per μm³ by 5 eV. The sphere's plasmon needs ε₁ near −3.5 and a small ε₂.", "From 1.34 eV to 1.67 eV, ε₁ is negative for one polarisation and positive for another, and that is the widest of several such stretches. But to count as hyperbolic it has to be larger in size than ε₂ in both, and no such range is 0.05 eV wide. Within that stretch it comes nearest at 1.57 eV, where ε is −3.7 + 29i along a, −1.9 + 28i along b and 3.7 + 32i along c."]}, "run_times": {"this_property": ["r²SCAN single point with independent-particle optics (12 atoms, 320 k-points, 160-point k-mesh for the optics, 146 bands, k·p interpolation between the k-points): 1.9 min on 4 vCPUs (AMD EPYC)."]}}